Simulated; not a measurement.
{"formula": "Os3Be17", "space_group": "Im-3", "property": "relaxed structure and formation energy", "method": {"name": "r²SCAN", "program": "dft", "known_error": "On alloys and other crystals with few anions or none in our tests, it missed measured formation enthalpies by 0.05 eV per atom and volumes by 1.5% on average. Its competing phases and elements may have used any of our builds. Put on one zero, their energies agreed within 0.13 meV per atom in nine of ten, but about one magnetic run in fifty ended in another state."}, "notes": ["A learned potential took the relaxation's first steps, and DFT finished it. No distortion of lower symmetry was looked for, except any that an order of spins or orbitals brings, so the crystal may be unstable against one.", "The values with spin–orbit coupling rest on a further run, with no atom moved. All the others leave it out.", "The hull is built from a list of measured and predicted phases of these elements, in the same method. Most of those were relaxed by a learned potential and then loosely by DFT, which in a few left the potential's cell as it was.", "In our tests the cohesive energies of 22 transition metals missed by 0.4 eV per atom on average, and a compound carries its elements' errors in proportion.", "The states at the Fermi level are averaged over about 0.1 eV.", "A label such as Be1 counts that element's sites, in the structure's order.", "The formation energy is relative to hcp Os and hcp Be.", "Our list of phases has no other structure of this formula, so none was compared."], "values": {"formation_energy_eV_per_atom": -0.287, "energy_above_hull_meV_per_atom": 0, "cohesive_energy_eV_per_atom": 4.73, "band_gap_eV": 0.0, "states_at_fermi_level_per_eV_per_atom": 0.13, "unenhanced_sommerfeld_coefficient_mJ_per_K2_per_mol_of_atoms": 0.31, "density_g_per_cm3": 6.64, "volume_Å3_per_atom": 9.05, "magnetic_order": "none", "formation_energy_with_spin_orbit_eV_per_atom": -0.282, "band_gap_with_spin_orbit_eV": 0.0, "states_at_fermi_level_with_spin_orbit_per_eV_per_atom": 0.14, "dimensions_of_bonding": 3, "is_polar": false, "nearest_neighbours_Å": {"Be–Be": 2.04, "Os–Be": 2.39}, "neighbours": {"Os": "16 Be at 2.39 to 2.59 Å", "Be1": "9 Be at 2.18 to 2.49 Å and 2 Os at 2.42 Å", "Be2": "10 Be (4 at 2.04, 4 at 2.22 and 2 at 2.49 Å) and 2 Os at 2.59 Å [icosahedron]", "Be3 and Be4": "6 Be at 2.11 to 2.18 Å and 3 Os at 2.41 to 2.49 Å", "Be5": "9 Be at 2.04 to 2.29 Å and 3 Os (1 at 2.51 and 2 at 2.54 Å) [distorted icosahedron]", "Be6": "8 Be (7 at 2.13 to 2.24 and 1 at 2.59 Å) and 3 Os (1 at 2.39, 1 at 2.44 and 1 at 2.47 Å)"}, "lowest_mixture_of_other_formulas": [{"formula": "OsBe5", "space_group": "Immm", "share_of_atoms": 0.814, "formation_energy_eV_per_atom": -0.239, "structure_is_from": "Alexandria"}, {"formula": "OsBe12", "space_group": "I4/mmm", "share_of_atoms": 0.186, "formation_energy_eV_per_atom": -0.121, "structure_is_by_analogy": true}], "energy_above_that_mixture_meV_per_atom": -70}, "measured": ["Measured: density 6.586 g/cm³ (X-ray density)."], "structure": {"cell": {"a": 11.313}, "sites": [["Os", "24g", 0, 0.1881, 0.3012], ["Be", "12d", 0.4031, 0, 0], ["Be", "12e", 0.1976, 0, 0.5], ["Be", "16f", 0.1633, 0.1633, 0.1633], ["Be", "24g", 0, 0.2343, 0.0933], ["Be", "24g", 0, 0.4042, 0.3507], ["Be", "48h", 0.1144, 0.3409, 0.2016]], "relaxed_in": "r²SCAN", "before_relaxation": {"source": "a calculated one from the Materials Project", "space_group": "Im-3", "cell": {"a": 11.277}, "sites": [["Os", "24g", 0, 0.1886, 0.3011], ["Be", "12d", 0.4028, 0, 0], ["Be", "12e", 0.1952, 0, 0.5], ["Be", "16f", 0.1642, 0.1642, 0.1642], ["Be", "24g", 0, 0.2328, 0.0929], ["Be", "24g", 0, 0.4046, 0.3493], ["Be", "48h", 0.1147, 0.3408, 0.2011]]}}, "notes_on_the_results": {"notes": ["The relaxed crystal is itself among the listed phases, one from the Materials Project, and the Materials Project or the COD lists a sample in its space group.", "No moments survive from a start with parallel spins."]}, "run_times": {"relaxation_and_ground_state": ["The learned potential PET-MAD, first guess at the structure, which DFT may not use (80 atoms): 19 s on 4 vCPUs (AMD EPYC).", "r²SCAN single point, 4 runs (80 atoms): from 9 s (4×4×4 k-mesh, light settings) to 18 s (4×4×4 k-mesh, spin-polarised, light settings) on 16 vCPUs (AMD EPYC), summing to 54 s.", "r²SCAN relaxation (80 atoms, 4×4×4 k-mesh, 6 steps): 19 s on 16 vCPUs (AMD EPYC).", "r²SCAN single point with band energies (80 atoms, 4×4×4 k-mesh, bands at 38 k-points): 29 s on 16 vCPUs (AMD EPYC).", "r²SCAN single point with density of states (80 atoms, 3×3×3 k-mesh, 6×6×6 k-mesh for the density of states): 18 s on 16 vCPUs (AMD EPYC).", "r²SCAN+SOC single point with density of states (80 atoms, 3×3×3 k-mesh, 6×6×6 k-mesh for the density of states): 40 s on 16 vCPUs (AMD EPYC).", "Together these used 44 vCPU-minutes."]}}